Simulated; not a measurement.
{"series": "Hf0.5Zr0.5O2 with 2n Eu on cation sites and n anion vacancies, in a cell of 32 formula units, stress-free", "what_changes": "the number n", "about": "These values are gathered from the members' own records, and the series may have further members that aren't given here. A pair of members is compared in the methods that have both. The methods disagree on it if two put it in opposite orders, each by more than any stated margin, and it's otherwise too close to tell if one is within that margin. Signs are counted likewise. A percentage is null where the mean size is within the margin. Agreement between methods doesn't show that they're right.", "quantities": [{"quantity": "the monoclinic (P2₁/c) phase's energy over the polar phase's, in meV per formula unit"}, {"quantity": "the tetragonal (P4₂/nmc) phase's energy over the polar phase's, in meV per formula unit"}, {"quantity": "the polar phase's gap, in eV", "methods_and_checks": ["DFT, from structures that the learned potential PET-MAD proposed. Each semilocal functional has its own relaxations, and any other method is a single point on those of r²SCAN+rVV10. The gap counts a defect's level. The nearest checks against measurements follow. The HSE06 gap, against a film of Hf0.5Zr0.5O2: 6% too high on 1 value (mark 10%). This met our marks."], "agreement": {"margin": 0.03, "all methods": {"on_each_pair's_order": {"agree": 6, "disagree": 0}}, "r²SCAN against r²SCAN+rVV10": {"on_each_pair's_order": {"agree": 6, "disagree": 0}, "mean_difference": 0.04, "mean_absolute_difference_as_percent_of_the_mean_size": 1.0}, "PBEsol against r²SCAN+rVV10": {"on_each_pair's_order": {"agree": 6, "disagree": 0}, "mean_difference": -0.46, "mean_absolute_difference_as_percent_of_the_mean_size": 11.0}, "HSE06 against r²SCAN+rVV10": {"on_each_pair's_order": {"agree": 6, "disagree": 0}, "mean_difference": 1.11, "mean_absolute_difference_as_percent_of_the_mean_size": 26.6}, "LDA against r²SCAN+rVV10": {"on_each_pair's_order": {"agree": 3, "disagree": 0}, "mean_difference": -0.467, "mean_absolute_difference_as_percent_of_the_mean_size": 11.2}}}, {"quantity": "the barrier to uniform reversal by the tetragonal structure, in meV per formula unit"}, {"quantity": "the barrier to uniform reversal across the cation planes, in meV per formula unit"}, {"quantity": "the barrier on the lowest free path found, in meV per formula unit"}, {"quantity": "the polarisation that reverses by the tetragonal structure, in μC/cm²", "methods_and_checks": ["DFT, from structures that the learned potential PET-MAD proposed. Each semilocal functional has its own relaxations, and any other method is a single point on those of r²SCAN+rVV10. The nearest checks against measurements follow, for r²SCAN+rVV10. The polarisation by the tetragonal route, against spontaneous ones inferred from Y-doped HfO2 films: 12% off on 3 values (mark 20%). This met our marks. That polarisation, against √3 times the remanent one of (111) HfO2 films with Ce, Y or Zr: 2.1 times as large on 5 values (mark 20%); the changes are 46% off; 2 of 2 go the right way. This missed our marks. A remanent value counts only the part of a film that is polar and switches."], "agreement": {"margin": 0.3, "all methods": {"on_each_pair's_order": {"agree": 1, "disagree": 0}}, "r²SCAN against r²SCAN+rVV10": {"on_each_pair's_order": {"agree": 1, "disagree": 0}, "mean_difference": -1.8, "mean_absolute_difference_as_percent_of_the_mean_size": 3.5}, "PBEsol against r²SCAN+rVV10": {"on_each_pair's_order": {"agree": 1, "disagree": 0}, "mean_difference": 0.6, "mean_absolute_difference_as_percent_of_the_mean_size": 1.2}, "LDA against r²SCAN+rVV10": {"on_each_pair's_order": {"agree": 1, "disagree": 0}, "mean_difference": 2.6, "mean_absolute_difference_as_percent_of_the_mean_size": 5.1}}}, {"quantity": "the polarisation that reverses across the cation planes, in μC/cm²", "methods_and_checks": ["DFT, from structures that the learned potential PET-MAD proposed. Each semilocal functional has its own relaxations, and any other method is a single point on those of r²SCAN+rVV10. The nearest checks against measurements follow, for r²SCAN+rVV10. The polarisation by the tetragonal route, against spontaneous ones inferred from Y-doped HfO2 films: 12% off on 3 values (mark 20%). This met our marks. That polarisation, against √3 times the remanent one of (111) HfO2 films with Ce, Y or Zr: 2.1 times as large on 5 values (mark 20%); the changes are 46% off; 2 of 2 go the right way. This missed our marks. A remanent value counts only the part of a film that is polar and switches."], "agreement": {"margin": 0.3, "all methods": {"on_each_pair's_order": {"agree": 3, "disagree": 0}}, "r²SCAN against r²SCAN+rVV10": {"on_each_pair's_order": {"agree": 3, "disagree": 0}, "mean_difference": 1.03, "mean_absolute_difference_as_percent_of_the_mean_size": 1.5}, "PBEsol against r²SCAN+rVV10": {"on_each_pair's_order": {"agree": 3, "disagree": 0}, "mean_difference": 0.0333, "mean_absolute_difference_as_percent_of_the_mean_size": 0.3}, "LDA against r²SCAN+rVV10": {"on_each_pair's_order": {"agree": 3, "disagree": 0}, "mean_difference": 0.367, "mean_absolute_difference_as_percent_of_the_mean_size": 1.1}}}]}